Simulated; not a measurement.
{"formula": "K2TcBr5Cl", "space_group": "I4mm", "property": "refractive index and optical absorption", "method": {"name": "r²SCAN+rVV10 by independent particles, moved to HSE06's gap, without excitons, local fields, phonons or spin–orbit coupling", "program": "dft", "known_error": "We have no test on magnets, and in our tests on 54 other crystals with direct gaps over 1.2 eV, it missed the refractive index measured below the gap by 3% on average."}, "notes": ["In a magnet one shift for all transitions is crude, and those within an ion's own shell, which colour many such crystals, are missing.", "The onsets share the error of HSE06's gap. In our one test on a magnet of a 4d or 5d metal HSE06's gap was about 2 eV wider than the measured one, and in 44 magnetic insulators of 3d metals it missed by 0.7 eV on average.", "The remaining notes are on the crystal's structure and ground state.", "Without a U, the gap in r²SCAN+rVV10 of a compound with moments on an open d shell can be several times too narrow.", "r²SCAN+rVV10 can choose the wrong magnetic order, or give one to a crystal that really has none."], "caution": "Some of these results are doubtful; see the notes after them.", "structure": {"cell": {"a": 7.259, "c": 10.075}, "sites": [["K", "4b", 0, 0.5, 0], ["Tc", "2a", 0, 0, 0.2481], ["Br", "2a", 0, 0, 0.4963], ["Br", "8c", 0.245, 0.245, 0.2499], ["Cl", "2a", 0, 0, 0.0136]], "relaxed_in": "r²SCAN+rVV10", "starting_structure": "a calculated one from the Alexandria database"}, "values": {"refractive_index_at_long_wavelengths": 2.05, "electronic_permittivity": 4.2, "refractive_index_at_589_nm": 2.21, "refractive_index_at_589_nm_by_polarisation": {"across c": 2.23, "along c": 2.16}, "birefringence_at_long_wavelengths": 0.051, "birefringence_at_589_nm": 0.074, "abbe_number": null, "onset_of_direct_absorption_at_1_per_μm_eV": 2.87, "onset_above_band_gap_eV": 0.26, "onset_of_direct_absorption_at_10_per_μm_eV": 2.98, "direct_absorption_at_589_nm_per_μm": 0, "efficiency_of_an_ideal_solar_cell_0.5_μm_thick_by_direct_absorption_percent": 7.6}, "ground_state": {"method": "r²SCAN+rVV10", "program": "dft", "energy_above_hull_meV_per_atom": 8, "magnetic_order": "antiferromagnetic"}, "notes_on_the_results": {"notes": ["Every transition is moved up by 0.82 eV, which makes the least direct gap 2.61 eV, as in HSE06. That is also its band gap.", "The transition across r²SCAN+rVV10's least direct gap is weak: its Kane energy 2|p|²/m is 0.10 eV, as a mean over polarisations (0.00 across c and 0.31 along c). That is summed over the 2 transitions within about 0.03 eV of the lowest. The first transition at that point whose mean Kane energy is 1 eV or more lies 0.72 eV higher.", "Some polarisation reaches 1 per μm at 2.63 eV, and at 2.92 eV all of them do, a spread of 0.29 eV. By axis, it is first reached at 2.90 eV across c and 2.63 eV along c.", "Up to 10 eV, the mean ε₂, smoothed by 0.1 eV, has 6 peaks, of which the lowest in energy and the most prominent are 3.4 at 3.1 eV, 3.7 at 4.3 eV, 3.3 at 6.0 eV and 4.8 at 9.5 eV.", "The mean index rises by 0.1915 from 656 to 486 nm, for an Abbe number of 6.3, which doesn't count, since the crystal absorbs at or near those wavelengths.", "Sunlight (AM1.5G) offers 4.9 mA/cm² above the band gap of 2.61 eV, of which a film 500 nm thick on a mirror, with no reflection at its front, absorbs 3.6. With only the radiative loss of a perfect absorber with that gap, a film's efficiency would be 7.6%.", "The order of its spins splits polarisations that the given structure makes alike, so the spread of the onsets is unsure, and the birefringence may owe something to that order."]}, "run_times": {"this_property": ["HSE06 single point with band energies (18 atoms, 16 k-points, bands at 4 k-points, spin-polarised): 63 s on 16 vCPUs (Intel Xeon).", "r²SCAN+rVV10 single point with independent-particle optics (18 atoms, 72 k-points, 36-point k-mesh for the optics, 179 bands, k·p interpolation between the k-points, spin-polarised): 46 s on 16 vCPUs (AMD EPYC).", "r²SCAN+rVV10 single point with independent-particle optics (18 atoms, 72 k-points, 1 k-point for the optics, 44 empty bands, spin-polarised): 53 s on 16 vCPUs (Intel Xeon).", "Together these used 43 vCPU-minutes."]}}